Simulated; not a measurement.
{"formula": "PdF2", "space_group": "Pbca", "property": "magnetic ground state among collinear orders", "method": {"name": "r²SCAN", "program": "dft", "known_error": "On insulators without a U in our tests, it told rightly whether a magnet has a net moment or is an antiferromagnet in 124 of 135, missed measured ordered moments by 0.4 μB on average, and gave an order to 9 of 22 that really have none. Its competing phases and elements may have used any of our builds. Put on one zero, their energies agreed within 0.13 meV per atom in nine of ten, but about one magnetic run in fifty ended in another state."}, "caution": "Some of these results are doubtful; see the notes after them.", "values": {"magnetic_order": "none", "kind_of_order_is_decided_in_this_method": true, "net_moment_μB_per_formula_unit": 0.0}, "structure": {"cell": {"a": 4.445, "b": 5.364, "c": 7.014}, "sites": [["Pd", "4a", 0, 0, 0], ["F", "8c", 0.1643, 0.1917, 0.3829]], "relaxed_in": "r²SCAN", "starting_structure": "a calculated one from the Open Quantum Materials Database"}, "ground_state": {"method": "r²SCAN", "program": "dft", "energy_above_hull_meV_per_atom": 54}, "notes_on_the_results": {"notes": ["The crystal's relaxation moved far from the starting structure.", "The crystal lies 54 meV per atom above another structure of this formula, a measured one (COD 1008246) in space group Pa-3.", "Another structure of this formula, a measured one (COD 2310524) in space group P4_2/mnm, lies 52 meV per atom below the crystal.", "No moments survive from a start with parallel spins.", "In our tests on compounds of Rh, Ir, Pd, Pt or Au with oxygen or a halogen, so narrow a gap in r²SCAN was typically 45 to 65% narrower than HSE06's, which may itself be too wide."]}}